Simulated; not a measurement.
{"formula": "CH5PO3N2", "space_group": "P-1", "property": "relaxed structure and formation energy", "method": {"name": "r²SCAN+rVV10", "program": "dft", "known_error": "On molecular and organic crystals with hydrogen in our tests, none with a Hubbard U, it put 14 formation energies 0.1 eV per atom below their measured enthalpies, and made volumes 5% too small, on average. Its competing phases and elements may have used any of our builds. Put on one zero, their energies agreed within 0.13 meV per atom in nine of ten, but about one magnetic run in fifty ended in another state."}, "notes": ["The hull is built from a list of measured and predicted phases of these elements, in the same method. Most of those were relaxed by a learned potential and then loosely by DFT, which in a few left the potential's cell as it was.", "The formation energy leaves out zero-point energy, which matters with so much hydrogen, and in our tests those of compounds rich in N–H bonds lay 0.06 to 0.19 eV per atom below their measured enthalpies.", "The cohesive energy is relative to free atoms, and not to free molecules.", "An organic compound can lie far above the hull and still keep, since its bonds change only over high barriers.", "A label such as H1 counts that element's sites, in the structure's order.", "The formation energy is relative to graphite, H₂ molecules, black P (measured enthalpies usually start from red P or else from white P, which lies higher), O₂ molecules and N₂ molecules.", "Our list of phases has no other structure of this formula, so none was compared.", "In a crystal of molecules, the gap in r²SCAN+rVV10 was typically 35 to 45% narrower than by G₀W₀ in our tests."], "structure": {"cell": {"a": 4.781, "b": 5.879, "c": 7.787, "alpha": 100.25, "beta": 94.44, "gamma": 103.97}, "sites": [["C", "2i", 0.1051, 0.2798, 0.2081], ["H", "2i", 0.1156, 1.0258, 0.7202], ["H", "2i", 0.2129, 0.7642, 0.635], ["H", "2i", 0.2716, 0.0066, 0.0992], ["H", "2i", 0.4248, 0.285, 0.0488], ["H", "2i", 0.4035, 0.3296, 0.6108], ["P", "2i", 0.1637, 0.6073, 0.2503], ["O", "2i", 0.1072, 0.3358, 0.6926], ["O", "2i", 0.2841, 0.6965, 0.0965], ["O", "2i", 0.4012, 0.6854, 0.4191], ["N", "2i", 0.0951, 0.8472, 0.7159], ["N", "2i", 0.2777, 0.1849, 0.1123]], "relaxed_in": "r²SCAN+rVV10", "before_relaxation": {"source": "a measured one from the Crystallography Open Database", "space_group": "P-1", "cell": {"a": 4.856, "b": 5.91, "c": 8.101, "alpha": 99.57, "beta": 90.78, "gamma": 101.55}, "sites": [["C", "2i", 0.1036, 0.2834, 0.2084], ["H", "2i", 0.1146, 0.9852, 0.7224], ["H", "2i", 0.1953, 0.7626, 0.6446], ["H", "2i", 0.2485, 0.0324, 0.0929], ["H", "2i", 0.3918, 0.2651, 0.0566], ["H", "2i", 0.4519, 0.3895, 0.6304], ["P", "2i", 0.1611, 0.6064, 0.2467], ["O", "2i", 0.1037, 0.3267, 0.6908], ["O", "2i", 0.2837, 0.6917, 0.0956], ["O", "2i", 0.3828, 0.6695, 0.4016], ["N", "2i", 0.0912, 0.8351, 0.7101], ["N", "2i", 0.2663, 0.1822, 0.108]]}}, "values": {"formation_energy_eV_per_atom": -0.958, "energy_above_hull_meV_per_atom": 95, "cohesive_energy_eV_per_atom": 4.38, "band_gap_eV": 4.68, "gap_is_direct": true, "least_direct_gap_eV": 4.68, "density_g_per_cm3": 1.99, "volume_Å3_per_atom": 8.64, "magnetic_order": "none", "dimensions_of_bonding": 0, "is_polar": false, "nearest_neighbours_Å": {"H–O": 1.0, "H–N": 1.01, "C–N": 1.31, "P–O": 1.49}, "neighbours": {"C": "2 N at 1.31 Å (123° apart) and 1 P at 1.84 Å", "H1, H3 and H4": "1 N at 1.02 to 1.03 Å, facing 1 O at 1.83 to 1.88 Å (N–H···O 149 to 174°)", "H2": "1 N at 1.01 Å, facing 1 O at 2.00 Å (N–H···O 158°)", "H5": "1 O at 1.00 Å, facing 1 O at 1.60 Å (O–H···O 169°)", "P": "3 O (2 at 1.49 and 1 at 1.59 Å) and 1 C at 1.84 Å", "O1 and O2": "1 P at 1.49 Å", "O3": "1 H at 1.00 Å and 1 P at 1.59 Å", "N1 and N2": "2 H at 1.01 to 1.03 Å (117 to 118° apart) and 1 C at 1.31 Å"}, "lowest_mixture_of_other_formulas": [{"formula": "(NH4)4P4O12", "space_group": "Cmce", "share_of_atoms": 0.5, "formation_energy_eV_per_atom": -1.334, "structure_is_from": "the Materials Project"}, {"formula": "(NH4)4P2O7", "space_group": "C2/c", "share_of_atoms": 0.345, "formation_energy_eV_per_atom": -1.087, "structure_is_from": "the Materials Project"}, {"formula": "C", "share_of_atoms": 0.083}, {"formula": "N2", "space_group": "P4_2/mnm", "share_of_atoms": 0.056, "formation_energy_eV_per_atom": -0.047, "structure_is_from": "the Materials Project"}, {"formula": "PN2H", "space_group": "P2_12_12_1", "share_of_atoms": 0.016, "formation_energy_eV_per_atom": -0.521, "structure_is_from": "the Materials Project"}], "energy_above_that_mixture_meV_per_atom": 95}, "measured": ["Measured at an unlisted temperature: a = 4.856 Å, b = 5.910 Å, c = 8.101 Å, α = 99.57°, β = 90.78° and γ = 101.55° (Yang et al., Acta Crystallographica E, 2010; COD 2227730). The relaxed volume is 7.6% smaller. In the measured cell, the relaxed fractional coordinates put every atom but H within 0.17 Å of its measured place, and every H within 0.40 Å. A measured place of H is often rough, above all where it was found with X-rays, which hardly see H and put it too near the atom that it is bonded to.", "Measured: volume 9.35 Å³/atom (296 K, diffraction)."], "notes_on_the_results": {"notes": ["DFT reaches this structure both by itself and after a learned potential has taken the relaxation's first steps. No distortion of lower symmetry was looked for, except any that an order of spins or orbitals brings, so the crystal may be unstable against one.", "Its volume ends 8% smaller than in the measured structure from which it began. The calculation leaves out thermal and zero-point expansion.", "The strongest bonds, judged by their lengths, form separate CH₅PO₃N₂ groups, and the shortest contact between those is H–O at 1.60 Å. Between atoms other than H it is O–O at 2.59 Å.", "No moments survive from a start with parallel spins.", "The band gap is direct, at the zone-boundary point k = (0.5, 0, 0). Here k is in the reciprocal axes of the conventional cell."]}, "run_times": {"relaxation_and_ground_state": ["The learned potential PET-MAD, first guess at the structure, which DFT may not use (24 atoms): 19 s on 4 vCPUs (AMD EPYC).", "r²SCAN+rVV10 single point, 2 runs (24 atoms, 60 k-points, spin-polarised): 7 to 9 s each on 16 vCPUs (AMD EPYC).", "r²SCAN+rVV10 relaxation, 5 runs (24 atoms): from 8 s (48 k-points, 2 steps) to 26 s (60 k-points, 13 steps) on 16 vCPUs (AMD EPYC), summing to 73 s.", "r²SCAN+rVV10 single point with band energies, 3 runs (24 atoms, 48 k-points): from 6 s (bands at 24 k-points) to 11 s (bands at 184 k-points) on 16 vCPUs (AMD EPYC), summing to 24 s.", "Together these used 31 vCPU-minutes."]}}